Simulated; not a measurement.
{"formula": "Ru2MnSi", "space_group": "Fm-3m", "property": "core-level shift in X-ray photoemission", "of": {"line": "Mn 2p", "reference": "ferromagnetic MnP, in space group 62"}, "method": {"name": "r²SCAN without spin–orbit coupling, with a core electron lifted to the Fermi level on one atom in a supercell of 32 atoms, and the valence electrons relaxed (ΔSCF). Our own script subtracts the reference crystal's result", "program": "VASP 6.6.1", "known_error": "Our only tests on magnets were ten lines of Fe, Co, Ni, NiO, Co₃Sn₂S₂, CuBi₂O₄ and VN (to which r²SCAN gives moments), of which divalent Cu's lay 1.5 eV below the measured one, and the others from 0.7 below to 0.4 above, while in ionic oxides without moments most lines were about 1 eV too high."}, "notes": ["A positive shift is a higher binding energy than the reference's. The initial-state part is from the level's depth in the ground state, and the screening part is positive where the hole is screened less well than in the reference. Satellites, vibrations and surfaces are left out.", "The level's depth is from the crystal's own cell, and the screening part from two runs of the supercell with the same settings, with the hole and without. There the hole's atom is a species of its own, and the others may have softer PAW files.", "The reference was calculated at its measured structure.", "The remaining notes are on the crystal's structure and ground state.", "r²SCAN can give a metal moments that are too large, or that the real one lacks, and can choose the wrong order."], "caution": "Some of these results are doubtful; see the notes after them.", "values": {"binding_energy_shift_eV": null, "counted_from": "the Fermi level", "reference_counted_from": "the Fermi level"}, "structure": {"cell": {"a": 5.883}, "sites": [["Ru", "8c", 0.25, 0.25, 0.25], ["Mn", "4a", 0, 0, 0], ["Si", "4b", 0.5, 0.5, 0.5]], "relaxed_in": "r²SCAN", "starting_structure": "a calculated one from the Materials Cloud three-dimensional crystals database, as copied in the data set Massive Atomic Diversity"}, "ground_state": {"method": "r²SCAN", "program": "our DFT code", "energy_above_hull_meV_per_atom": 0, "magnetic_order": "antiferromagnetic"}, "notes_on_the_results": {"notes": ["Without any hole, VASP's electrons ended with other moments or a much narrower gap, and so not in the crystal's own state. These numbers are that other state's, and aren't counted as this crystal's values.", "These are the figures that aren't counted. Mn: 636.37 eV, which is 2.33 lower than in ferromagnetic MnP: −0.42 from the level's depth in the ground state, and −1.91 from the screening of the hole.", "The spins were started in the crystal's antiferromagnetic order. The calculated moment on Mn, if it is real, would split the line into a multiplet. That is left out, since the level is averaged over both spins, so a spectrum's tallest peak may lie elsewhere.", "In the reference, the hole changes its atom's moment from 1.9 to 0.3 μB, which is part of the screening there.", "The remaining notes are on the crystal's structure and ground state.", "In its magnetic order, a distortion shifts atoms by up to 0.01 Å, which is averaged out in the structure that is given."]}, "run_times": {"this_property": ["VASP, r²SCAN ground state with its core levels, 2 runs (8 atoms, spin-polarised): 4.5 min (896 k-points) and 4.7 min (864 k-points) on 16 vCPUs.", "VASP, r²SCAN ΔSCF core-level binding energy from a ground state and a core-hole run, 2 runs (32 atoms, 4×4×4 k-mesh, spin-polarised): 39 to 60 min each on 16 vCPUs.", "Together these used 29 vCPU-hours.", "Its runs, timed or not, include those on its reference."]}}